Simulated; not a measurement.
{"formula": "La2RuCu3Sn4", "space_group": "P-4m2", "property": "magnetic moments under pressure", "method": {"name": "r²SCAN, from cells of slightly less and more volume with the shape and atoms relaxed, at 0 K", "program": "dft", "known_error": "In our tests of r²SCAN on three strongly magnetic metals, the net moment's fall with pressure was within 12% of the measured one in two of them, but three times too small in YFe₂, and in 29 crystals whose d ln m/d ln V was 1 or more, another meta-GGA found no magnetic order in half, and typically differed by a factor of two in the rest."}, "notes": ["The values leave out spin–orbit coupling.", "The remaining notes are on the crystal's structure and ground state.", "The magnetic orders were compared without spin–orbit coupling, which is strong on Ru, and can change which is lowest."], "caution": "The crystal's structure or ground state is in some doubt; see the notes after the results.", "values": {"log_moment_slope_with_log_volume": 2.59, "hydrostatic_bulk_modulus_GPa": 89.0}, "structure": {"cell": {"a": 4.508, "c": 10.668}, "sites": [["La", "2g", 0, 0.5, 0.2423], ["Ru", "1a", 0, 0, 0], ["Cu", "1b", 0.5, 0.5, 0], ["Cu", "2g", 0, 0.5, 0.6316], ["Sn", "1c", 0.5, 0.5, 0.5], ["Sn", "1d", 0, 0, 0.5], ["Sn", "2g", 0, 0.5, 0.8714]], "relaxed_in": "r²SCAN", "starting_structure": "a calculated one from the Alexandria database"}, "ground_state": {"method": "r²SCAN", "program": "dft", "energy_above_hull_meV_per_atom": 53, "magnetic_order": "antiferromagnetic"}, "notes_on_the_results": {"notes": ["With 2% less and more volume (steps of 0.02 in ln V), and the shape and atoms relaxed, in the same magnetic order, the pressure changes by +1.86 and −1.70 GPa, which is a bulk modulus of 89.0 GPa. Each 1% of volume changes a by 0.36% and c by 0.28%.", "The integral of the spin density's size, which is 0.12 μB per atom, changes by −5.16% when squeezed and by +5.19% when stretched, so d ln m/d ln V is 2.59.", "The remaining notes are on the crystal's structure and ground state.", "Only some starts reach its moments, and DFT often gives such a metal moments that the real one lacks, so this one's may not be real."]}, "run_times": {"this_property": ["r²SCAN relaxation in a fixed cell, 7 runs (20 atoms, 243 k-points, spin-polarised): from 1.9 min (1 step) to 4.1 min (4 steps) on 16 vCPUs (Intel Xeon), summing to 22 min."]}}